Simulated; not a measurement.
{"material": "amorphous Al₅₈P₂₄Si₁₈ oxide", "family": "silicate glasses and oxynitrides", "design": {"base": "Al", "second": "Si", "second_percent": 18, "third": "P", "third_percent": 24, "fourth": null, "fourth_percent": 0, "nitrogen": 0}, "nominal_atomic_percent": {"Al": 20.49, "O": 64.66, "P": 8.48, "Si": 6.36}, "method": "One cell of this glass, which learned potentials quenched from the melt and DFT then relaxed. One cell's values scatter about the glass's. Springs kept the hot anions from pairing. So fast a quench leaves more disorder than a real glass has, and the composition may really crystallise or unmix. VASP then calculated the cells in r²SCAN+rVV10 at one k-point, without spin. A cell counts as relaxed if no force is over 0.15 eV/Å. A learned potential proposes how the ions follow a strain or a field, and directions in which it slides are pinned. That can leave one cell's modulus a fifth too high. The moduli are Voigt's averages, an upper bound. Neighbours are counted within 1.32 times the cation's usual distance to its three nearest anions, and their means are over the cations. The mean bond length averages each kind of bond's median. The formation energy is from the elements' crystals and molecules, whose runs had their own cutoff and k-meshes, with no correction. The electrons' responses are plain r²SCAN's. The spectrum is of independent electrons on a finer mesh, with the empty bands raised by HSE06's shift. Tauc's line is fitted where α is 30,000 to 200,000 per cm, and no gap is given where it ends well below the cells' lowest transitions. The index is at 633 nm, from ε∞ in a finite field, with that spectrum's dispersion.", "check_against_measurements": {"summary": "Against measurements on dense films and bulk glasses of oxides and oxynitrides, this method's mean error, and its root-mean-square error in a change, were: density 1% low and 5% (45 cases); Young's modulus 18% low and 21% (29 cases); index 1% high and 3% (34 cases); dielectric constant κ 3% low and 37% (76 cases); Tauc gap 13% low and 23% (31 cases, and 1 with no value). Over amorphous materials of all sorts, they were 1% high and 2% for 50 bond lengths, and 1% high and 13% for 53 coordination numbers. No formation energy or thermal conductivity was compared.", "properties": {"density": {"bar": "met", "least_change_taken_as_resolved": "12%"}, "Young's modulus": {"bar": "missed, with an error in a change of 21% (23% among films), against a bar of 11% and 64% for predicting no change", "least_change_taken_as_resolved": "26%"}, "refractive index": {"bar": "missed, with an error in a change of 4.1% among films, against a bar of 3.5% and 19% for predicting no change", "least_change_taken_as_resolved": "7%"}, "dielectric constant κ": {"bar": "missed, with an error in a change of 37% (45% among films), against a bar of 15% and 90% for predicting no change", "least_change_taken_as_resolved": "45%"}, "Tauc gap": {"bar": "missed, with an error in a change of 23%, against a bar of 9% and 39% for predicting no change", "least_change_taken_as_resolved": "26%"}, "mean bond length": {"bar": "missed, with an error in a change of 2.7% among films, against a bar of 2% and 22% for predicting no change", "least_change_taken_as_resolved": "4%"}, "mean coordination number": {"bar": "missed, with an error in a change of 13% (15% among films), against a bar of 10% and 69% for predicting no change", "least_change_taken_as_resolved": "17%"}}}, "atoms_in_the_cell": {"Al": 20, "O": 64, "P": 8, "Si": 7}, "density_g_per_cm3": 2.606, "youngs_modulus_gpa": 84.293, "mean_coordination": 4.143, "mean_bond_length_angstrom": 1.684, "formation_energy_ev_per_atom": -2.953, "static_dielectric_constant": 5.307, "refractive_index": 1.545, "tauc_gap_ev": 6.829, "bulk_modulus_gpa": 61.363, "shear_modulus_gpa": 33.159, "electronic_dielectric_constant": 2.36, "hse06_gap_between_levels_at_gamma_ev": 5.245, "failures": [], "structure_from_the_learned_potential": {"cubic_cell_side_angstrom": 10.839, "positions_angstrom": {"Al": [[10.317, 0.283, 7.187], [5.464, 6.006, 8.481], [6.482, 8.417, 6.891], [8.8, 8.519, 2.211], [0.887, 6.819, 10.007], [5.457, 8.043, 10.192], [6.919, 2.861, 2.098], [2.536, 5.203, 3.565], [1.475, 2.346, 2.936], [10.278, 9.405, 9.186], [4.091, 9.608, 5.363], [3.661, 5.6, 0.303], [1.92, 7.055, 1.728], [0.582, 1.926, 9.147], [6.487, 3.542, 6.644], [5.432, 0.663, 0.884], [6.023, 8.12, 3.828], [7.354, 0.044, 3.406], [9.928, 3.098, 6.408], [4.023, 1.527, 6.478]], "O": [[9.511, 4.487, 1.115], [1.47, 6.703, 3.592], [4.584, 0.414, 5.311], [6.118, 7.611, 8.404], [9.948, 2.405, 4.85], [10.373, 7.042, 5.558], [4.478, 8.935, 3.337], [4.106, 10.52, 1.454], [4.644, 8.126, 0.995], [6.418, 4.502, 5.219], [7.612, 2.935, 0.488], [6.214, 10.148, 7.525], [2.418, 6.805, 10.786], [7.313, 9.076, 3.065], [5.702, 3.985, 2.672], [4.548, 1.946, 0.128], [1.75, 3.765, 3.84], [10.006, 5.701, 3.244], [4.259, 0.819, 8.144], [8.272, 3.026, 3.196], [5.449, 8.384, 5.469], [1.023, 6.068, 8.439], [8.883, 6.357, 7.697], [10.698, 4.609, 6.809], [6.101, 6.465, 3.438], [10.607, 2.34, 2.458], [7.079, 10.797, 5.073], [3.887, 9.316, 7.22], [6.38, 1.844, 6.839], [10.162, 8.766, 7.539], [2.273, 1.22, 6.205], [7.995, 8.142, 6.13], [4.995, 6.228, 10.154], [0.238, 0.073, 8.819], [4.4, 3.316, 6.563], [2.405, 8.731, 1.944], [3.192, 5.767, 2.031], [8.603, 0.396, 7.107], [4.715, 9.586, 9.551], [1.422, 3.616, 8.563], [7.04, 8.438, 0.001], [0.032, 8.23, 10.229], [2.36, 9.694, 5.07], [2.176, 4.895, 6.482], [8.354, 3.724, 6.921], [0.346, 6.254, 1.082], [8.791, 9.826, 1.048], [10.209, 8.306, 3.207], [8.998, 0.648, 3.288], [8.746, 6.883, 1.447], [8.573, 9.822, 9.431], [2.16, 1.755, 10.072], [3.281, 3.993, 10.614], [6.768, 0.066, 10.761], [6.381, 1.14, 2.33], [10.165, 2.444, 10.305], [4.373, 5.887, 7.191], [10.642, 2.007, 7.496], [8.835, 4.521, 9.51], [6.632, 4.766, 8.085], [0.234, 10.743, 5.666], [4.023, 5.162, 4.619], [1.648, 0.849, 3.799], [2.574, 2.416, 1.587]], "P": [[3.104, 2.501, 0.159], [9.806, 5.833, 1.71], [1.12, 4.754, 7.644], [1.65, 0.216, 5.19], [3.884, 9.093, 1.896], [9.468, 2.095, 3.432], [4.655, 10.205, 8.167], [7.789, 9.769, 10.715]], "Si": [[8.305, 4.915, 8.065], [5.681, 5.008, 3.907], [9.014, 3.437, 10.732], [9.383, 7.615, 6.74], [7.134, 0.462, 6.566], [3.776, 4.779, 6.253], [10.738, 7.034, 4.011]]}}, "structure_relaxed_by_dft": {"cubic_cell_side_angstrom": 10.856, "positions_angstrom": {"Al": [[10.334, 0.288, 7.193], [5.472, 6.015, 8.498], [6.489, 8.428, 6.901], [8.796, 8.527, 2.221], [0.899, 6.84, 10.013], [5.465, 8.057, 10.205], [6.924, 2.868, 2.099], [2.547, 5.216, 3.572], [1.464, 2.367, 2.935], [10.294, 9.428, 9.193], [4.098, 9.622, 5.361], [3.667, 5.6, 0.306], [1.923, 7.057, 1.728], [0.586, 1.93, 9.154], [6.5, 3.546, 6.667], [5.437, 0.666, 0.897], [6.03, 8.129, 3.845], [7.369, 0.045, 3.416], [9.937, 3.101, 6.416], [4.048, 1.527, 6.483]], "O": [[9.531, 4.511, 1.107], [1.471, 6.71, 3.596], [4.62, 0.402, 5.328], [6.116, 7.625, 8.412], [9.934, 2.41, 4.858], [10.388, 7.043, 5.57], [4.491, 8.94, 3.346], [4.122, 10.529, 1.474], [4.678, 8.147, 1.0], [6.43, 4.489, 5.232], [7.627, 2.949, 0.492], [6.222, 10.156, 7.532], [2.424, 6.805, 10.802], [7.315, 9.092, 3.077], [5.703, 3.982, 2.684], [4.536, 1.937, 0.142], [1.76, 3.777, 3.848], [10.025, 5.708, 3.243], [4.274, 0.812, 8.151], [8.278, 3.045, 3.19], [5.453, 8.401, 5.483], [1.014, 6.058, 8.461], [8.905, 6.366, 7.709], [10.718, 4.607, 6.818], [6.11, 6.471, 3.47], [10.613, 2.371, 2.472], [7.112, 10.816, 5.086], [3.884, 9.342, 7.22], [6.387, 1.846, 6.857], [10.155, 8.792, 7.544], [2.298, 1.217, 6.197], [7.997, 8.138, 6.132], [4.996, 6.241, 10.171], [0.244, 0.076, 8.824], [4.406, 3.313, 6.573], [2.435, 8.724, 1.944], [3.197, 5.772, 2.034], [8.618, 0.403, 7.131], [4.719, 9.593, 9.552], [1.414, 3.614, 8.576], [7.061, 8.445, 10.823], [0.033, 8.244, 10.228], [2.372, 9.728, 5.049], [2.185, 4.896, 6.516], [8.367, 3.729, 6.935], [0.343, 6.283, 1.086], [8.786, 9.831, 1.06], [10.205, 8.312, 3.219], [9.002, 0.671, 3.282], [8.755, 6.892, 1.457], [8.6, 9.87, 9.465], [2.166, 1.765, 10.075], [3.29, 3.993, 10.635], [6.765, 0.048, 10.794], [6.393, 1.142, 2.341], [10.189, 2.457, 10.315], [4.394, 5.887, 7.196], [10.663, 2.012, 7.497], [8.854, 4.529, 9.522], [6.645, 4.779, 8.095], [0.25, 10.764, 5.679], [4.031, 5.159, 4.63], [1.632, 0.87, 3.804], [2.549, 2.424, 1.575]], "P": [[3.098, 2.504, 0.158], [9.824, 5.849, 1.709], [1.115, 4.752, 7.66], [1.656, 0.227, 5.185], [3.907, 9.1, 1.902], [9.47, 2.116, 3.435], [4.661, 10.215, 8.172], [7.8, 9.782, 10.734]], "Si": [[8.321, 4.924, 8.077], [5.689, 5.004, 3.924], [9.033, 3.446, 10.747], [9.393, 7.625, 6.745], [7.15, 0.465, 6.581], [3.78, 4.777, 6.266], [10.753, 7.042, 4.02]]}}, "run_times": ["melt and quench on the learned potential PET-MAD-S 1.6 (with VASP's single points, to correct its pressure), 6 runs (96 to 102 atoms): 4,772 to 9,755 s each on 4 vCPUs (AMD EPYC, Intel Xeon).", "r²SCAN+rVV10 relaxation in VASP, 6 runs (96 to 102 atoms): 311 to 478 s each on 16 vCPUs (AMD EPYC, Intel Xeon).", "r²SCAN response to a field in VASP, 4 runs (99 to 102 atoms): 821 to 1,892 s each on 16 vCPUs (AMD EPYC).", "r²SCAN+rVV10 force constants in VASP, 4 runs (99 to 102 atoms): 552 to 767 s each on 16 vCPUs (AMD EPYC).", "r²SCAN+rVV10 elastic constants in VASP, 6 runs (96 to 102 atoms): 549 to 1,217 s each on 16 vCPUs (AMD EPYC, Intel Xeon).", "HSE06 levels in VASP, 4 runs (99 to 102 atoms): 102 to 192 s each on 16 vCPUs (AMD EPYC, Intel Xeon).", "r²SCAN optical spectrum in VASP, 4 runs (99 to 102 atoms): 486 to 675 s each on 16 vCPUs (AMD EPYC).", "r²SCAN response to a field in VASP (again, by damped steps, as the Born charges had missed their sum rule) (102 atoms): 2,333 s on 16 vCPUs (AMD EPYC)."]}